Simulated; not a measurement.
{"material": "amorphous HfAl₂O₅", "defect": "Be in place of Al", "method": "These results are calculated by density functional theory, in the hybrid HSE06 unless a key names another functional. The film is modelled by 6 periodic cells, with no surface, which were chosen from 8 for a low energy and a wide gap. First the learned potential PET-MAD-S 1.6 quenched them from the melt at about 70 K/ps, with springs to keep hot anions from pairing. r²SCAN then aged each by keeping whichever of over 100 local disturbances lowered it, and r²SCAN+rVV10 relaxed it to zero stress. Plain r²SCAN then relaxed its atoms once more. Each site is a random Al atom of a cell. The film only relaxes about the defect, and isn't melted or annealed with it, so an impurity that was there during growth may be bonded otherwise. Our plane-wave PAW DFT code relaxed each charge at fixed volume and spin, first in r²SCAN (500 eV) from distorted starts and from the neighbouring charges' structures, and then in HSE06 (450 eV) from the best of those, at the k-point (¼, ¼, ¼), with Γ too for the band edges. Spin–orbit coupling and zero-point motion are left out. Charged cells have Kumagai and Oba's correction, and vertical levels that of Gake et al., both in our own code, with the film's dielectric constants from perturbation theory in r²SCAN, at Γ in one to three of its cells.", "known_error": "In our tests, mostly on vacancies, H and main-group guests in oxides and nitrides, a site's thermodynamic level in HSE06 moved by 0.05 eV in VASP at the same structures (root mean square), by 0.2 in a cell four times as large, and by 0.2 with 60% more starts, which moved a mean of six sites by 0.1. Most hardly moved, and a few by 1 eV or more. Those starts moved HSE06's vertical levels by 0.4 eV, and formation energies in both HSE06 and r²SCAN by 0.2, apart from two sites in Si₃N₄. Where we compared them, HSE06's gaps of such cells lay from about 1.5 eV under measured ones (SiO₂ and AlN) to about 1 over (Nb₂O₅), so whether a level near an edge is in a real film's gap isn't settled.", "check_against_measurements": "In HSE06, eleven vertical levels in amorphous oxides were 0.9 eV from measured absorption, photoemission and detrapping energies (root mean square), which misses our bar of 0.6, though an absorption also has the attraction that these leave out. The error in a change was 1.2 eV, against 2.1 for predicting none. HSE06's thermodynamic levels in two silicate glasses failed against redox potentials in melts: under 80% of pairs were in order, and changes were worse than predicting none. A melt compensates each charge and these cells don't, and the errors follow the defect's charge, by about 1 eV for each unit.", "definitions": "A level is the Fermi level at which two relaxed charges are equal in energy, whatever barrier lies between them. A vertical level keeps the atoms of its first charge, and has no attraction between electron and hole. Each method's edges are its own highest filled and lowest empty levels of the same cell with nothing added. They can be tail states, and they and the film's own traps can lie on the miscoordinated atoms that a fast quench leaves. U is the level at which a charge gains an electron less that at which it loses one. It is given only at sites where every carrier is on or beside the defect, and the spin on the Be changes in both steps with no bond between anions made or broken, so its mean needn't be the difference of the mean levels. A carrier counts as spread if under about half of it lies in a sphere of 15 atoms' volume. So small a cell can't hold a shallow, hydrogen-like state. A state with no unpaired electron is spin-restricted. Each method has its own state of each charge, which is the lowest that it found, except that one with a spread carrier has to be 0.7 eV lower to count, and one with a carrier trapped elsewhere 0.5 eV. Charges that weren't tried can be lower, as the film itself can trap further carriers. A bond is any contact within 0.45 Å of the covalent radii's sum that no third atom bridges at over 80°. Formation energies have the Fermi level at the method's own valence edge, and exchange atoms with hcp Be and fcc Al. They leave out what the glass itself gained, where undoing the defect shows a gain. If the Be held all the change, its formal valence would be the charge plus 3. An atom's spin or share is that in its Voronoi cell.", "charges_tried": ["0", "−1"], "site": "6 of 6", "place_angstrom": [10.71, 4.69, 6.47], "bonds_of_the_Al_that_was_there_in_r2scan": "O at 1.78, O at 1.83, O at 1.85, O at 1.88, O at 1.93 Å", "the_host_cells_atoms_by_number_of_bonds_in_r2scan": {"Al": {"4": 12, "5": 16}, "Hf": {"5": 1, "6": 6, "7": 6, "8": 1}, "O": {"2": 1, "3": 59, "4": 10}}, "structure_before_relaxing_made_from_the_r2scan_host": {"lattice_angstrom": [[10.791, 0.1, -0.042], [0.098, 10.955, 0.252], [-0.041, 0.252, 10.757]], "positions_angstrom": {"Al1": [6.26, 1.24, 0.0], "Al2": [2.2, 8.17, 2.0], "Al3": [8.25, 2.68, 8.55], "Al4": [1.73, 4.39, 8.65], "Al5": [5.03, 7.85, 1.93], "Al6": [6.22, 3.87, 6.17], "Al7": [8.32, 8.06, 10.44], "Al8": [5.21, 2.36, 2.54], "Al9": [2.79, 6.66, 9.93], "Al10": [5.79, 10.55, 2.61], "Al11": [7.37, 8.32, 4.0], "Al12": [9.44, 3.88, 0.47], "Al13": [7.8, 1.38, 5.52], "Al14": [8.97, 5.98, 2.09], "Al15": [10.79, 7.15, 8.44], "Al16": [3.87, 10.4, 11.01], "Al17": [1.21, 5.73, 1.28], "Al18": [8.58, 11.52, 2.58], "Al19": [5.78, 8.23, 9.68], "Al20": [8.44, 5.61, 4.8], "Al21": [3.26, 4.06, 3.18], "Al22": [4.01, 8.1, 4.74], "Al23": [6.09, 8.08, 6.47], "Al24": [4.8, 5.66, 8.22], "Al25": [1.66, 9.48, 9.8], "Al26": [0.92, 7.46, 5.62], "Al27": [5.47, 5.59, 3.84], "Hf28": [10.23, 8.89, 2.64], "Hf29": [9.37, 9.44, 5.95], "Hf30": [7.17, 10.64, 8.34], "Hf31": [10.33, 0.57, 7.71], "Hf32": [10.05, 2.88, 3.55], "Hf33": [2.32, 0.38, 2.7], "Hf34": [3.43, 1.25, 8.37], "Hf35": [2.83, 5.14, 5.9], "Hf36": [5.97, 4.76, 0.58], "Hf37": [10.67, 1.09, 0.13], "Hf38": [4.91, 0.54, 5.57], "Hf39": [1.71, 1.91, 5.59], "Hf40": [2.41, 3.09, 0.57], "Hf41": [7.77, 5.65, 8.47], "O42": [0.86, 5.72, 5.5], "O43": [2.72, 6.77, 0.94], "O44": [7.21, 1.45, 9.35], "O45": [5.57, 7.2, 4.8], "O46": [9.09, 5.53, 6.43], "O47": [10.81, 8.14, 6.98], "O48": [5.6, 0.9, 3.52], "O49": [2.68, 7.49, 5.71], "O50": [5.9, 4.79, 9.34], "O51": [7.29, 10.73, 6.12], "O52": [8.58, 4.13, 9.64], "O53": [1.34, 9.62, 2.91], "O54": [8.56, 1.6, 7.09], "O55": [5.67, 6.25, 2.12], "O56": [6.11, 2.66, 1.03], "O57": [10.48, 11.08, 5.95], "O58": [9.45, 4.78, 3.56], "O59": [13.15, 9.38, 0.61], "O60": [-0.23, 8.3, 4.61], "O61": [5.24, 0.49, 7.6], "O62": [3.12, 10.33, 9.27], "O63": [6.23, 6.52, 7.42], "O64": [3.43, 2.3, 2.33], "O65": [1.74, 5.21, 10.32], "O66": [4.63, 0.95, 10.21], "O67": [6.18, 8.89, 2.85], "O68": [10.48, 3.11, 5.49], "O69": [4.88, 9.38, 5.66], "O70": [2.99, 0.43, 4.6], "O71": [7.94, 4.74, 1.31], "O72": [0.72, 7.22, 2.28], "O73": [6.04, 8.93, 8.05], "O74": [3.65, 8.19, 3.02], "O75": [0.9, 1.64, 3.52], "O76": [6.84, 4.92, 4.86], "O77": [8.54, 1.55, 3.9], "O78": [2.66, 2.94, 9.29], "O79": [6.27, 2.23, 5.59], "O80": [9.27, 2.2, 1.54], "O81": [0.21, 5.32, 8.19], "O82": [8.55, 9.76, 3.69], "O83": [9.18, 7.19, 9.13], "O84": [7.08, 11.22, 1.61], "O85": [5.12, 3.91, 3.25], "O86": [10.29, 5.37, 1.04], "O87": [3.62, 1.88, 6.47], "O88": [7.38, 3.86, 7.48], "O89": [9.89, 10.69, 1.68], "O90": [5.02, 8.71, 0.38], "O91": [1.57, 3.71, 6.96], "O92": [3.66, 5.63, 4.08], "O93": [1.4, 7.78, 9.37], "O94": [8.26, 6.88, 3.54], "O95": [2.59, 3.49, 4.71], "O96": [9.1, 9.95, 7.92], "O97": [0.3, 10.55, 9.79], "O98": [7.71, 8.2, 5.74], "O99": [4.42, 7.06, 9.39], "O100": [9.05, 7.74, 1.29], "O101": [0.27, 3.23, 10.95], "O102": [1.8, 1.01, 0.75], "O103": [1.81, 4.34, 2.19], "O104": [6.94, 6.92, 10.24], "O105": [2.96, 5.63, 8.12], "O106": [7.37, 9.47, 10.03], "O107": [9.83, 1.94, 9.12], "O108": [1.49, 0.99, 7.46], "O109": [4.17, 10.64, 2.01], "O110": [4.07, 4.28, 0.65], "O111": [4.7, 4.6, 6.67], "Be112": [10.71, 4.69, 6.47]}}, "gap_in_hse06_ev": 5.51, "gap_in_r2scan_ev": 4.44, "levels": [{"charges": "0/−1", "above_valence_edge_in_hse06_ev": 0.63, "below_conduction_edge_in_hse06_ev": 4.88, "above_valence_edge_in_r2scan_ev": -0.11, "notes_on_hse06": ["Here the spin changes on the atoms beside the Be, and hardly on the Be itself."]}], "vertical_levels": [{"from_charge": "0", "to_charge": "−1", "above_valence_edge_in_hse06_ev": 2.67, "below_conduction_edge_in_hse06_ev": 2.84}], "states_in_hse06": [{"charge": "0", "unpaired_electrons": 1, "carriers": "on or beside the defect", "lowest_of_the_charges_tried_at_fermi_levels": "below 0.63 eV", "formation_energy_in_r2scan_ev": 4.1, "bonds_of_the_added_Be": "O at 1.59, O at 1.64, O at 1.72, O at 1.76 Å", "atoms_with_most_spin": [{"atom": "O46", "spin": 0.77, "from_the_added_atom_angstrom": 2.6, "bonds": "Al at 1.81, Hf at 2.26 Å"}, {"atom": "O88", "spin": 0.2, "from_the_added_atom_angstrom": 3.8, "bonds": "Al at 1.78, Al at 1.87, Hf at 2.11 Å"}], "other_minima": [{"uncorrected_energy_over_this_in_hse06_ev": -0.49, "unpaired_electrons": 1, "carriers": "some trapped elsewhere in the film"}, {"uncorrected_energy_over_this_in_hse06_ev": -0.28, "unpaired_electrons": 1, "carriers": "some trapped elsewhere in the film"}], "unpaired_electrons_tried_in_either_method": [1], "starts": {"HSE06": 3, "r²SCAN": 10}, "largest_force_ev_per_angstrom": 0.031, "relaxed_positions_of_atoms_that_moved_over_0.15_angstrom": {"Al18": [8.59, 11.66, 2.53], "O46": [8.78, 5.67, 6.56], "O81": [0.22, 5.2, 8.06], "O85": [5.15, 3.96, 3.11], "O88": [7.52, 3.96, 7.39], "O91": [1.74, 3.67, 6.95], "Be112": [11.14, 4.54, 6.48]}}, {"charge": "−1", "unpaired_electrons": 0, "lowest_of_the_charges_tried_at_fermi_levels": "above 0.63 eV", "formation_energy_in_r2scan_ev": 3.99, "correction_included_in_hse06_ev": 0.19, "bonds_of_the_added_Be": "O at 1.55, O at 1.55, O at 1.56 Å", "other_minima": [{"uncorrected_energy_over_this_in_hse06_ev": 0.3, "unpaired_electrons": 0}], "unpaired_electrons_tried_in_either_method": [0], "starts": {"HSE06": 2, "r²SCAN": 7}, "largest_force_ev_per_angstrom": 0.047, "relaxed_positions_of_atoms_that_moved_over_0.15_angstrom": {"O42": [0.79, 5.73, 5.64], "O46": [9.04, 5.68, 6.5], "O68": [10.53, 2.82, 5.49], "O91": [1.74, 3.63, 6.97], "Be112": [10.55, 5.34, 6.65]}}]}